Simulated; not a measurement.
{"formula": "Cr2RuRh", "space_group": "Cm", "property": "relaxed structure and formation energy", "method": {"name": "r²SCAN", "program": "dft", "known_error": "On magnetic metals in our tests, it missed measured formation enthalpies by 0.08 eV per atom and volumes by 2% on average. Its competing phases and elements may have used any of our builds. Put on one zero, their energies agreed within 0.13 meV per atom in nine of ten, but about one magnetic run in fifty ended in another state."}, "notes": ["A learned potential took the relaxation's first steps, and DFT finished it. No distortion of lower symmetry was looked for, except any that an order of spins or orbitals brings, so the crystal may be unstable against one.", "The hull is built from a list of measured and predicted phases of these elements, in the same method. Most of those were relaxed by a learned potential and then loosely by DFT, which in a few left the potential's cell as it was.", "In our tests the cohesive energies of 22 transition metals missed by 0.4 eV per atom on average, and a compound carries its elements' errors in proportion.", "The states at the Fermi level are averaged over about 0.1 eV.", "A label such as Cr1 counts that element's sites, in the structure's order.", "The formation energy is relative to antiferromagnetic bcc Cr, hcp Ru and fcc Rh.", "Our list of phases has no other structure of this formula, so none was compared.", "r²SCAN puts the magnetic metals Cr, Fe and Co too low in energy beside many of their compounds, so one that has been made can seem unstable, most of all where that element is among its competing phases. In our tests, the formation energies of CoSb, Co₂P, Zr₂Co, HfCo₂, FeGe, FeSi and Cr₃Si lay about 0.1 to 0.2 eV per atom above measured ones, but those of Pt's alloys with Cr or Fe (CrPt₃, FePt, FePt₃ and Fe₃Pt) lay about as far below.", "r²SCAN can give a metal moments that are too large, or that the real one lacks, and can choose the wrong order.", "r²SCAN's large moments on Cr made several metals' volumes over 5% too large in our tests."], "caution": "Some of these results are doubtful; see the notes after them.", "structure": {"cell": {"a": 9.654, "b": 2.74, "c": 4.577, "beta": 116.87}, "sites": [["Cr", "2a", 0, 0, 0], ["Cr", "2a", 0.2487, 0, 0.5826], ["Ru", "2a", 0.4999, 0, 0.5043], ["Rh", "2a", 0.7502, 0, 0.082]], "relaxed_in": "r²SCAN", "before_relaxation": {"source": "a calculated one from the Alexandria database", "space_group": "Cm", "cell": {"a": 9.116, "b": 2.748, "c": 4.457, "beta": 112.03}, "sites": [["Cr", "2a", 0, 0, 0], ["Cr", "2a", 0.2984, 0, 0.684], ["Ru", "2a", 0.541, 0, 0.526], ["Rh", "2a", 0.7597, 0, 0.1602]]}}, "values": {"formation_energy_eV_per_atom": 0.025, "energy_above_hull_meV_per_atom": 100, "cohesive_energy_eV_per_atom": 4.65, "band_gap_eV": 0.0, "states_at_fermi_level_per_eV_per_atom": 0.72, "unenhanced_sommerfeld_coefficient_mJ_per_K2_per_mol_of_atoms": 1.7, "density_g_per_cm3": 9.47, "volume_Å3_per_atom": 13.5, "magnetic_order": "ferrimagnetic", "kind_of_order_is_decided_in_this_method": true, "net_moment_μB_per_formula_unit": 0.17, "dimensions_of_bonding": 3, "is_polar": true, "nearest_neighbours_Å": {"Cr–Rh": 2.6, "Cr–Ru": 2.61}, "neighbours": {"Cr1": "3 Rh (1 at 2.60 and 2 at 2.65 Å), 4 Ru (2 at 2.65 and 2 at 2.68 Å) and 5 Cr (1 at 2.66, 2 at 2.69 and 2 at 2.74 Å) [anticuboctahedron]", "Cr2": "3 Ru (1 at 2.61 and 2 at 2.64 Å), 4 Rh (2 at 2.66 and 2 at 2.68 Å) and 5 Cr (1 at 2.66, 2 at 2.69 and 2 at 2.74 Å) [anticuboctahedron]", "Ru": "7 Cr at 2.61 to 2.68 Å, 3 Rh (1 at 2.66 and 2 at 2.69 Å) and 2 Ru at 2.74 Å [anticuboctahedron]", "Rh": "7 Cr at 2.60 to 2.68 Å, 3 Ru (1 at 2.66 and 2 at 2.69 Å) and 2 Rh at 2.74 Å [anticuboctahedron]"}, "lowest_mixture_of_other_formulas": [{"formula": "CrRh", "space_group": "P4/mmm", "share_of_atoms": 0.5, "formation_energy_eV_per_atom": -0.15, "structure_is_by_analogy": true}, {"formula": "Cr", "share_of_atoms": 0.25}, {"formula": "Ru", "share_of_atoms": 0.25}], "energy_above_that_mixture_meV_per_atom": 100}, "notes_on_the_results": {"notes": ["The crystal's relaxation moved far from the starting structure."]}, "run_times": {"relaxation_and_ground_state": ["The learned potential PET-OMat, first guess at the structure, which DFT may not use (4 atoms): 10 s on 4 vCPUs (Intel Xeon).", "r²SCAN single point, 11 runs (4 atoms, spin-polarised): from 74 s (200 k-points) to 5.5 min (972 k-points, light settings) on 4 vCPUs (Intel Xeon), summing to 29 min.", "r²SCAN relaxation, 17 runs: from 6 s (4 atoms, 784 k-points, spin-polarised, 2 steps) to 2.5 min (4 atoms, 4,500 k-points, spin-polarised, 6 steps) on 16 vCPUs, summing to 13 min.", "r²SCAN single point, 9 runs (4 atoms): from 16 s (960 k-points, light settings) to 40 s (972 k-points, spin-polarised, light settings) on 4 vCPUs (Intel Xeon), summing to 4.0 min.", "r²SCAN single point, 23 runs (8 atoms, spin-polarised): from 7 s (450 k-points, light settings) to 79 s (486 k-points, light settings) on 16 vCPUs, summing to 13 min.", "r²SCAN single point with band energies (4 atoms, 3,840 k-points, bands at 1,029 k-points, spin-polarised): 66 s on 16 vCPUs (Intel Xeon).", "Together these used 9.5 vCPU-hours."]}}